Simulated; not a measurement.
{"formula": "MgCdZn2Se4", "space_group": "I-42m", "property": "point defect", "of": {"defect": "F on Se's site"}, "method": {"name": "r²SCAN+rVV10 supercell at one k-point, searched from several starting structures in PBEsol, corrected for its size, and set against HSE06's band edges", "program": "VASP 6.6.1, with our DFT code for the band edges and the permittivity, and pydefect 0.10.1 for the correction"}, "notes": ["Charges from +1 to −1 were calculated, in a supercell of 48 atoms whose images lie 10.9 Å apart. There, at one mean-value k-point, away from Γ, VASP relaxed twelve defect structures with PBEsol, and then, with r²SCAN+rVV10, the best at each charge that the defect held. A relaxation stops, often at its first step in the second functional, once it is predicted to gain under 4 meV more in the first or 8 meV in the second, and that gain is counted. One that runs out of steps may have up to 50 meV left. The size correction (after Kumagai and Oba) uses a static permittivity of 8.7 to 8.8 by axis.", "F₂ is taken as no richer than at 1000 K and 1 bar, and all else is at 0 K.", "The remaining notes are on the crystal's structure and ground state.", "The gap in r²SCAN+rVV10 is typically 20 to 30% too narrow, by our tests."], "caution": "Some of these results are doubtful; see the notes after them.", "structure": {"cell": {"a": 5.795, "c": 11.774}, "sites": [["Mg", "2a", 0, 0, 0], ["Cd", "2b", 0, 0, 0.5], ["Zn", "4d", 0, 0.5, 0.25], ["Se", "8i", 0.2438, 0.2438, 0.1343]], "relaxed_in": "r²SCAN+rVV10", "starting_structure": "a calculated one from the Alexandria database"}, "values": {"host_band_gap_eV": 2.43, "stable_charges": [1, -1], "transition_levels": [{"charges": "+1/-1", "above_valence_band_eV": 1.93, "below_conduction_band_eV": 0.5}], "formation_energy_with_fermi_level_at_valence_band_top_eV": {"+1": 0.44, "-1": 4.29}, "formation_energy_with_fermi_level_in_mid_gap_eV": 1.65, "growth_for_these_energies": {"favours_the_defect": "most", "chemical_potentials_from_elements_at_0_K_eV": {"F": -5.06, "Se": -1.45}, "in_equilibrium_with": ["the phases into which the crystal would decompose, in its place", "elemental Cd", "solid CdSe from the Materials Project", "solid MgSe from the Materials Project", "solid MgF₂ from the Materials Project"]}}, "ground_state": {"method": "r²SCAN+rVV10", "program": "our DFT code", "energy_above_hull_meV_per_atom": 22, "magnetic_order": "none"}, "notes_on_the_results": {"notes": ["Aligned by the mean electrostatic potential, HSE06's valence-band top lies 0.32 eV below r²SCAN+rVV10's, and its conduction-band bottom 0.21 eV above r²SCAN+rVV10's, whose gap is 1.91 eV with the supercell's settings. Unless it is said below, a deep level stays put while those edges move, so its depth changes by that edge's shift.", "The level (+1/−1) takes more than one electron at once (negative U), and there the charge 0 lies 0.24 eV higher with its electron self-trapped (and its self-interaction taken out).", "At a charge of +1, it has 1 Mg at 1.87 Å and 1 Cd at 2.28 Å, where Se had 2 Zn at 2.46 Å, 1 Mg at 2.55 Å and 1 Cd at 2.63 Å (of which 2 Zn are now 3.23 to 3.64 Å away), and lies 0.7 Å off the site. At a charge of −1, it has 1 Mg at 1.89 Å, 1 Zn at 2.01 Å and 1 Cd at 2.77 Å, where Se had 2 Zn at 2.46 Å, 1 Mg at 2.55 Å and 1 Cd at 2.63 Å (of which 1 Zn is now 3.38 Å away), and lies 1.4 Å off the site, and one Cd atom has moved 1.0 Å towards the defect's site.", "These energies put the crystal 22 meV per atom above its competing phases of other formulas, which is within the functional's error, so it is taken as level with them, which narrows the chemical potentials' range or fixes them.", "The following capture's numbers are only for information, and aren't settled, since one of its two states is never stable. At a charge of 0 the defect can capture a hole from the valence-band top, which frees 2.17 eV. The atoms then move, by 12.1 amu^½ Å in mass-weighted distance, and give 1.28 eV to phonons, so the emission peaks at 0.89 eV. Of that relaxation, 0.14 eV is the correction for the cell's size, mostly for the ions' polarisation beyond it. The motion and its forces are only those within the cell. By the forces that set off that motion, the phonons' mean energy is 16 meV, and so the Huang–Rhys factor is 81. That makes the band 0.33 eV wide at half its height in the cold, and 0.61 eV at 300 K. The two states' parabolas cross 0.16 eV up, which is the classical barrier to capture without light. Any error in HSE06's gap passes into these energies. This capture is at the level (+1/0), 2.17 eV above the valence-band top and 0.26 eV below the conduction-band bottom. That isn't among the levels above, since the state at a charge of 0 misses being stable by 0.24 eV where it comes nearest. In that state the electron traps itself. 25% of its orbital is on one Cd, with 14% on one Zn and 30% in all on four Se, up to 4.3 Å away. The Cd's bond to F, of 2.28 Å, lengthens by 0.36 Å, and its 3 bonds to Se, of 2.61 Å, lengthen by between 0.07 and 0.26 Å. The Cd moves 0.61 Å relative to those neighbours. Of the atoms that hold it, one Cd and one Zn close from 4.50 to 3.32 Å.", "With the Fermi level at the valence-band top, the formation energy is 2.60 eV at a charge of 0. By these runs that charge is never stable.", "Only the nearest neighbours are listed, so longer bonds may be left out. HSE06 often makes so wide a gap too narrow, by a few tenths of an eV or, in the widest, by over 2 eV, so levels may lie further from one edge or both than is given, and one just inside the true gap may be missed. The edges' error also passes into the formation energies of charged states, and of those with a shallow or localised carrier."], "on_the_method": {"known_error": "Twenty donors' levels were 0.15 eV from measured ones on average, but the seven deeper than 0.1 eV were 0.4 off and the worst 1.4; formation energies were 0.5 eV off for Schottky and Frenkel pairs, nearly all in halides, and a like calculation of neutral oxygen vacancies was 0.8 eV off."}}, "run_times": {"this_property": ["Our DFT code, r²SCAN single point, 2 runs (8 atoms): 9 s (75 k-points) and 13 s (200 k-points) on 4 vCPUs (AMD EPYC).", "Our DFT code, r²SCAN single point with band energies, 2 runs (8 atoms, 75 k-points): 9 s (bands at 3 k-points) and 21 s (bands at 49 k-points) on 4 vCPUs (AMD EPYC).", "Our DFT code, HSE06 single point with band energies (8 atoms, 75 k-points, bands at 1 k-point): 51 s on 16 vCPUs (AMD EPYC).", "Our DFT code, r²SCAN single point with band energies (8 atoms, 5×5×5 k-mesh, bands at 4 k-points): 11 s on 4 vCPUs (AMD EPYC).", "Our DFT code, r²SCAN DFPT Γ-point phonons, permittivity and Born charges with their ground state (8 atoms, 75 k-points, 6×6×6 k-mesh for the density and further k-points of its own for the field's response): 40 s on 16 vCPUs (AMD EPYC).", "pydefect, finite-size charge corrections, 15 runs: 1 to 4 s each on 4 vCPUs, summing to 37 s.", "Its runs, timed or not, include those on the perfect crystal, and any on an element, but not those behind its hull of competing phases."]}}